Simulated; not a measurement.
{"formula": "AgFeBr5", "space_group": "C2/c", "property": "magnetic ground state among collinear orders", "method": {"name": "r²SCAN+U+rVV10 (U = 2.5 eV on Fe)", "program": "dft", "known_error": "On oxides and halides with a U in our tests, it told rightly whether a magnet has a net moment or is an antiferromagnet in 158 of 184, missed measured ordered moments by 0.3 μB on average, and gave an order to 10 of 11 that really have none. Its competing phases and elements may have used any of our builds. Put on one zero, their energies agreed within 0.13 meV per atom in nine of ten, but about one magnetic run in fifty ended in another state."}, "notes": ["The moments are spins alone, and a site's is that within a sphere whose radius is about 0.4 of its atom's shortest bond.", "A label such as Br2 counts that element's sites, in the structure's order."], "caution": "Some of these results are doubtful; see the notes after them.", "values": {"magnetic_order": "antiferromagnetic", "kind_of_order_is_decided_in_this_method": true, "net_moment_μB_per_formula_unit": 0.0, "site_moments_μB": {"Ag": [0.14, -0.14, 0.12, -0.12], "Fe": [3.84, -3.84], "Br2": [0.15, -0.15], "Br3": [0.05, -0.05]}, "list_of_orders": [{"order": "the ground state's order (spins opposed in all of the Fe–Fe pairs at 5.29 Å and half at 5.95 Å)", "energy_meV_per_magnetic_atom": -11.0}, {"order": "spins opposed in none of the Fe–Fe pairs at 5.29 Å and all at 5.95 Å", "energy_meV_per_magnetic_atom": -5.1}, {"order": "spins opposed in all of the Fe–Fe pairs at 5.29 Å and none at 5.95 Å", "energy_meV_per_magnetic_atom": -4.5}, {"order": "parallel spins", "energy_meV_per_magnetic_atom": 0}]}, "structure": {"cell": {"a": 9.765, "b": 10.345, "c": 9.865, "beta": 119.02}, "sites": [["Ag", "4a", 0, 0, 0], ["Fe", "4e", 0, 0.4073, 0.25], ["Br", "4e", 0, 0.921, 0.25], ["Br", "8f", 0.0309, 0.287, 0.4611], ["Br", "8f", 0.2047, 0.4349, 0.8416]], "relaxed_in": "r²SCAN+U+rVV10 (U = 2.5 eV on Fe)", "starting_structure": "a calculated one from the Alexandria database"}, "ground_state": {"method": "r²SCAN+U+rVV10", "program": "dft", "energy_above_hull_meV_per_atom": 85}, "notes_on_the_results": {"notes": ["By their coarse meshes of k-points, the list's energies can be several meV off.", "The crystal's relaxation moved far from the starting structure.", "Spins are opposed in all of the Fe–Fe pairs at 5.29 Å and in half at 5.95 Å. The spins form alternating (112) layers, 3.1 Å apart.", "This is the lowest state found from 17 collinear starts. The list's distances and energies, per Fe, are from rougher runs with fewer k-points, on the structure relaxed from parallel spins. With the full k-points, and relaxed only where that promised a gain, this state lies 18.2 meV per Fe below parallel spins. Relaxing this order promised next to no gain, so its structure is the one to which the parallel start relaxed. The list leaves out further states, from +7.6 up.", "By our own fit to the orders' energies, the couplings compete. So a non-collinear order, which this search leaves out, may be lower.", "The electrons with a U may settle in several states, and this is the lowest that a search found in this cell.", "The crystal comes out as a metal with its U, which suits insulators: a U favours moments, and an order of charges or orbitals that would open a gap can be missed."]}}